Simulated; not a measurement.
{"formula": "KAgUCl6", "space_group": "P-31c", "property": "magnetic ordering temperature, exchange couplings and magnons", "method": {"name": "r²SCAN+U (U = 1 eV on uranium) fit to collinear orders' energies, with a classical Monte Carlo", "program": "The DFT code and UppASD 6.0.2", "known_error": "Our tests had too few crystals with such spins to give its error."}, "notes": ["These values belong to the calculated collinear order, which may well not be the real one, and another order would have others.", "The couplings are from the energies of collinear orders, with the relaxed crystal held. 9 runs were made, in cells of up to 36 atoms. The k-meshes have 8 to 32 points.", "The Curie–Weiss temperature is much rougher than an ordering temperature, and can have the wrong sign where couplings compete.", "With the same couplings, quantum spins S would have mean-field and Curie–Weiss temperatures (S + 1)/S times as large as these classical ones.", "With a U the couplings and magnons may still be too strong. Classical spins order too low, which can hide that in the temperature.", "The remaining notes are on the crystal's structure and ground state.", "The ground state's moments on uranium are the spins alone, without the orbital moments that spin–orbit coupling brings. The real moments on uranium, and their order, may be quite different, or they may vanish.", "In our tests on UO₂, CeO₂ and CeF₃, the gap in r²SCAN+U was about 1 to 3 eV too narrow (against the measured gaps in Chen and Kaltsoyannis, J. Phys. Chem. C 126, 11426, 2022; Lukens et al., Chemical Science, 2023; and Itoh et al., Journal of Luminescence, 2009).", "With spin–orbit coupling a gap in r²SCAN+U is usually too narrow, so it needn't be nearer the real one than the gap without.", "r²SCAN+U can choose the wrong magnetic order, or give one to a crystal that really has none."], "caution": "Some of these results are doubtful; see the notes after them.", "structure": {"cell": {"a": 6.88, "c": 13.974}, "sites": [["K", "2b", 0, 0, 0], ["Ag", "2c", "1/3", "2/3", 0.25], ["U", "2d", "2/3", "1/3", 0.25], ["Cl", "12i", 0.0135, 0.3655, 0.6387]], "relaxed_in": "r²SCAN+U (U = 1 eV on uranium)", "starting_structure": "a calculated one from the Alexandria database"}, "values": {"curie_temperature_K": null}, "ground_state": {"method": "r²SCAN+U", "program": "dft", "energy_above_hull_meV_per_atom": 2, "magnetic_order": "ferromagnetic", "kind_of_order_is_decided_in_this_method": false}, "notes_on_the_results": {"notes": ["Because of the f moments of U, none of the figures below is given as a value.", "They are fitted to E = −Σ J e·e over pairs of unit vectors, so a positive J favours parallel spins. There are 2 couplings, out to 8.0 Å, which take in those of longer bonds. The fit misses the energies by 0.00 meV per spin, where those energies span 0.06 meV per spin. The spins are U 2.0 μB, by the orders' net moments. Spin–orbit coupling is left out, and the functional describes the f moments of U badly, so what follows may be far from the truth.", "The chief couplings in meV, each with the first atom's number of such neighbours: U–U +0.01 (6 at 6.88 Å), 0.00 (6 at 8.04 Å).", "All of one atom's couplings add up to: U +0.09 meV.", "In the model this order is stable against every small turn, so no spiral, canting or other order lies lower.", "In a classical Monte Carlo (UppASD) it orders at 0.22 K, against 0.33 K in mean field. The Curie–Weiss temperature is +0.33 K for these classical spins.", "Magnons, by UppASD's linear spin-wave theory without anisotropy: their band is 0.13 meV wide, and the stiffness D of ħω = Dq² is 0.48 meV Å², the geometric mean of three principal values that run from 0.12 to 0.98. That is an exchange stiffness A of 0.00 pJ/m.", "The remaining notes are on the crystal's structure and ground state.", "The magnetic order is undecided, since the lowest states are too close to rank with confidence."]}, "run_times": {"this_property": ["r²SCAN+U single point, 2 runs (18 atoms, 32 k-points, spin-polarised): 71 to 96 s each on 4 vCPUs (Intel Xeon).", "r²SCAN+U single point, 7 runs (36 atoms, spin-polarised): from 36 s (8 k-points) to 54 s (16 k-points) on 16 vCPUs (Intel Xeon), summing to 5.5 min.", "UppASD, classical Heisenberg Monte Carlo temperature scan with the model's ground state and spin waves (2 spins and 12 couplings per cell, supercells of some thousands of spins): 36 s on 16 vCPUs (AMD EPYC).", "Together these used 1.8 vCPU-hours."]}}